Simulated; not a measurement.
{"formula": "Co2ZnGa", "space_group": "P4/mmm", "property": "orbital make-up of the electronic states", "method": {"name": "r²SCAN, with Löwdin's projections of the states", "program": "our DFT code", "known_error": "In our tests on 61 crystals, our DFT code and VASP agreed within 0.05 eV on a centre and 1 point on a share nine times in ten, but another choice of orbitals often changes a share by 10 to 60% of itself, and typically moves a centre by 0.1 eV, or by 0.3 for an early metal's d and 0.7 for a metal's p."}, "notes": ["Our DFT code projects the states on free atoms' orbitals, made orthogonal by Löwdin's method, and our own script averages over energy, so counts and shares are approximate.", "A shell's centre is the mean energy of the middle 80% of its filled states, over all its element's atoms, and its marks are the means around their 10% and 90% points. Its count includes its share of the bonds, so a formally empty shell has one too.", "In our tests against measurement (in arXiv:1505.05245 and arXiv:2007.11150), r²SCAN put the d states of Zn and Cd 1.6 to 3.2 eV too high.", "Energies are from the Fermi level, and states are counted down to −12 eV, or −17 for Zn 3d, Ga 4s and Ga 4p. A shell may have gaps between its marks, so its centre is a mean and needn't be a level. Weight in a distant band can pull a mark far out, and the centre too.", "Densities of states are of both spins, and are converged to about 5%, except beside narrow peaks and in dips. Those at the Fermi level are averaged over about 0.1 eV, so beside a steep edge they take in its tail.", "The rest of the states lies in shells that aren't named, such as most elements' outer s, or in no orbital, as between the atoms. Most metals' empty p shells aren't projected on, so their neighbours' counts and shares take in part of that weight.", "The remaining notes are on the crystal's structure and ground state.", "r²SCAN puts the magnetic metals Cr, Fe and Co too low in energy beside many of their compounds, so one that has been made can seem unstable, most of all where that element is among its competing phases.", "r²SCAN can give a metal moments that are too large, or that the real one lacks, and can choose the wrong order."], "caution": "The crystal's structure or ground state is in some doubt; see the notes after the results.", "structure": {"cell": {"a": 2.896, "c": 5.623}, "sites": [["Co", "2g", 0, 0, 0.2548], ["Zn", "1c", 0.5, 0.5, 0], ["Ga", "1d", 0.5, 0.5, 0.5]], "relaxed_in": "r²SCAN", "starting_structure": "a calculated one from the Open Quantum Materials Database"}, "values": {"filled_shells": {"Co 3d": {"electrons_per_atom": 8.0, "centre_eV": -1.66, "lower_mark_eV": -3.6, "upper_mark_eV": -0.4}, "Zn 3d": {"electrons_per_atom": 9.9, "centre_eV": -7.17, "lower_mark_eV": -7.5, "upper_mark_eV": -6.5}, "Ga 4s": {"electrons_per_atom": 1.2, "centre_eV": -7.45, "lower_mark_eV": -10.5, "upper_mark_eV": -3.5}, "Ga 4p": {"electrons_per_atom": 2.6, "centre_eV": -4.27, "lower_mark_eV": -8.5, "upper_mark_eV": -1.3}}, "states_at_the_fermi_level_per_eV_per_atom": 0.52, "mean_states_per_eV_per_atom_in_ranges_from_the_fermi_level": {"−1.5 to 0 eV": 1.43, "−0.3 to 0 eV": 0.83, "0 to 0.3 eV": 0.38, "0 to 1.5 eV": 0.43}, "shares_at_the_fermi_level_percent": {"Co 3d": 82, "Ga 4p": 5, "Zn 3d": 1, "the rest": 11}, "states_at_the_fermi_level_per_eV_per_atom_of_its_element": {"Co 3d": 0.86, "Zn 3d": 0.028, "Ga 4s": 0.009, "Ga 4p": 0.11}}, "ground_state": {"method": "r²SCAN", "program": "our DFT code", "energy_above_hull_meV_per_atom": 62, "magnetic_order": "antiferromagnetic"}, "notes_on_the_results": {"notes": ["Within 1.5 eV of the Fermi level the density of states, per eV and atom and averaged over about 0.1 eV, is highest (2.16) at −0.90 eV. It stays above half of that from −1.93 to −0.28 eV, which reaches beyond those 1.5 eV. Within 1.5 eV of the Fermi level it is lowest (0.25) at +0.60 eV.", "The remaining notes are on the crystal's structure and ground state.", "Another structure of this formula, one from the Materials Project in space group I4/mmm, lies 13 meV per atom below the crystal.", "In its magnetic order, a distortion strains the crystal by up to 3.0%, which is averaged out in the structure that is given."]}, "run_times": {"this_property": ["Our DFT code, r²SCAN single point with density of states (8 atoms, 588 k-points, 3,168-point k-mesh for the density of states, spin-polarised): 54 s on 16 vCPUs (AMD EPYC)."]}}